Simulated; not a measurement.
{"formula": "ScZrGa4", "space_group": "Immm", "property": "optical response and colour of a metal", "method": {"name": "r²SCAN", "program": "dft", "known_error": "In our tests on 21 metals, its reflectance near 633 nm missed the measured one by 4 percentage points in the median, but by 19 to 28 in copper, TiN and AuAl₂, and in an earlier test by 38 in VN."}, "notes": ["The spectrum is that of independent particles, without local fields or spin–orbit coupling. The free electrons' damping isn't calculated, but taken as 0.1 eV. The transitions between bands are smeared by 0.1 eV, and their lifetimes, which would smooth peaks and dips, are left out.", "A reflectance is a flat surface's at normal incidence, and the colour is that of its mirror reflection in daylight. They and ε are means over polarisations. The film is free-standing and has that mean ε, and the sunlight is AM1.5G. The sphere is far smaller than the wavelength, and a value for a range is a mean over photon energy. The dip is the lowest clear local minimum from 390 to 750 nm, and its place is only rough.", "The lowest plasmon is taken as the first energy at which ε₁ rises through zero with an ε₂ under 2, or under 5 if that zero is sharp. The strongest peak of energy loss can lie far higher. Over 8 eV ε₁ often grazes zero, so the plasmon can be many eV wide, and another zero could have counted. Its energy hasn't been tested against measurement."], "caution": "The crystal's structure or ground state is in some doubt; see the notes after the results.", "values": {"unscreened_plasma_energy_of_free_electrons_eV": 4.34, "least_unscreened_plasma_energy_over_polarisations_eV": 3.3, "polarisation_of_plasmon_and_onset": "along b", "lowest_plasmon_eV": 15.59, "interband_onset_eV": null, "reflectance_percent": {"450 nm": 52, "550 nm": 50, "633 nm": 50, "650 nm": 51}, "permittivity_at_633_nm": {"ε1": 5.4, "ε2": 19}, "dip_in_reflectance": {"wavelength_nm": 560, "reflectance_percent": 50}, "interband_ε2": {"0.5 eV": 46, "0.75 eV": 35, "1 eV": 28, "1.25 eV": 27, "1.5 eV": 23, "2 eV": 19, "3 eV": 21, "5 eV": 14}, "colour_CIELAB": {"L*": 76, "a*": 1, "b*": -2, "C*": 2}, "sunlight_absorbed_by_an_opaque_piece_percent": 44, "daylight_through_a_10_nm_film_percent": 23, "width_of_hyperbolic_range_eV": 0.0, "absorption_of_a_small_sphere_in_water_um2_per_um3": {"400 to 700 nm": 11, "700 to 1350 nm": 5.2}, "mean_interband_ε2_from_800_to_2500_nm": 31}, "structure": {"cell": {"a": 4.234, "b": 6.723, "c": 7.353}, "sites": [["Sc", "2a", 0, 0, 0], ["Zr", "2d", 0.5, 0, 0.5], ["Ga", "8l", 0, 0.2554, 0.3338]], "relaxed_in": "r²SCAN", "starting_structure": "a calculated one from the Alexandria database"}, "ground_state": {"method": "r²SCAN", "program": "dft", "energy_above_hull_meV_per_atom": 57, "magnetic_order": "none"}, "notes_on_the_results": {"notes": ["The free electrons' plasma energy is 4.34 eV (3.3 along a, 5.9 along b and 3.3 along c). The plasmon is given for light polarised along b, where the crystal conducts best. That polarisation's ε₁ first rises through zero at 2.30 eV, but with an ε₂ of 17 that is too damped to count as a plasmon. The lowest zero that is sharp, or has little loss, is the plasmon at 15.59 eV.", "For light polarised along b, the ε₂ of the transitions between bands is already over 1 at 0.3 eV, the lowest energy that is looked at, so no onset is given. A clear window, in which it stays under 1 just above the plasmon, is looked for only where the plasmon lies under 5 eV.", "At 633 nm, by axis, ε is 11 + 19i along a, −2.3 + 18i along b and 7.7 + 19i along c. Depending on the polarisation, it reflects 48% along a, 55% along b and 48% along c, a contrast of 7 points.", "The absorption of a small sphere of it in water has no strong, clear peak between 0.5 and 5 eV, but rises to 39 μm² per μm³ by 5 eV. The sphere's plasmon needs ε₁ near −3.5 and a small ε₂.", "From 2.94 eV to 4.37 eV, ε₁ is negative for one polarisation and positive for another, and that is the widest of several such stretches. But to count as hyperbolic it has to be larger in size than ε₂ in both, and no such range is 0.05 eV wide. Within that stretch it comes nearest at 3.05 eV, where ε is 1.4 + 22i along a, −2.4 + 20i along b and 2.3 + 21i along c.", "The remaining notes are on the crystal's structure and ground state.", "Another structure of this formula, one built by analogy with a form of ScZrB₄, in space group Imm2, lies 56 meV per atom below the crystal."]}, "run_times": {"this_property": ["r²SCAN single point with independent-particle optics (6 atoms, 576 k-points, 288-point k-mesh for the optics, 81 bands, k·p interpolation between the k-points): 2.1 min on 4 vCPUs (Intel Xeon)."]}}